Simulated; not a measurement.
{"formula": "La2Au3Al4Sn", "space_group": "P-4m2", "property": "orbital make-up of the electronic states", "method": {"name": "r²SCAN, with Löwdin's projections of the states", "program": "our DFT code", "known_error": "In our tests on 61 crystals, our DFT code and VASP agreed within 0.05 eV on a centre and 1 point on a share nine times in ten, but another choice of orbitals often changes a share by 10 to 60% of itself, and typically moves a centre by 0.1 eV, or by 0.3 for an early metal's d and 0.7 for a metal's p."}, "notes": ["Our DFT code projects the states on free atoms' orbitals, made orthogonal by Löwdin's method, and our own script averages over energy, so counts and shares are approximate.", "A shell's centre is the mean energy of the middle 80% of its filled states, over all its element's atoms, and its marks are the means around their 10% and 90% points. Its count includes its share of the bonds, so a formally empty shell has one too.", "Energies are from the Fermi level, and states are counted down to −12 eV, or −17 for La 5d, Al 3p, Sn 5s and Sn 5p. A shell may have gaps between its marks, so its centre is a mean and needn't be a level. Weight in a distant band can pull a mark far out, and the centre too.", "Densities of states are of both spins, and are converged to about 5%, except beside narrow peaks and in dips. Those at the Fermi level are averaged over about 0.1 eV, so beside a steep edge they take in its tail.", "The rest of the states lies in shells that aren't named, such as most elements' outer s, or in no orbital, as between the atoms. Most metals' empty p shells aren't projected on, so their neighbours' counts and shares take in part of that weight.", "The d shell of La is wide enough to take in part of the neighbours' states, so its weight in the filled states and at the Fermi level can be too high.", "The f shell of La is empty in the free atom, so its count is mixed in from other states, and its weight in the filled states and at the Fermi level depends much on the projection.", "These states are calculated without spin–orbit coupling, which would split Au 5d and Sn 5p."], "structure": {"cell": {"a": 4.469, "c": 10.702}, "sites": [["La", "2g", 0, 0.5, 0.2563], ["Au", "1a", 0, 0, 0], ["Au", "2g", 0, 0.5, 0.6229], ["Al", "1c", 0.5, 0.5, 0.5], ["Al", "1d", 0, 0, 0.5], ["Al", "2g", 0, 0.5, 0.8543], ["Sn", "1b", 0.5, 0.5, 0]], "relaxed_in": "r²SCAN", "starting_structure": "a calculated one from the Alexandria database"}, "values": {"filled_shells": {"La 5d": {"electrons_per_atom": 2.3, "centre_eV": -2.26, "lower_mark_eV": -6.6, "upper_mark_eV": -0.3}, "La 4f": {"electrons_per_atom": 0.2, "centre_eV": -1.86, "lower_mark_eV": -5.7, "upper_mark_eV": -0.2}, "Au 5d": {"electrons_per_atom": 9.5, "centre_eV": -5.49, "lower_mark_eV": -6.5, "upper_mark_eV": -4.2}, "Al 3p": {"electrons_per_atom": 2.2, "centre_eV": -3.19, "lower_mark_eV": -7.3, "upper_mark_eV": -0.6}, "Sn 5s": {"electrons_per_atom": 1.2, "centre_eV": -8.13, "lower_mark_eV": -10.1, "upper_mark_eV": -3.0}, "Sn 5p": {"electrons_per_atom": 2.8, "centre_eV": -3.71, "lower_mark_eV": -7.2, "upper_mark_eV": -1.1}}, "states_at_the_fermi_level_per_eV_per_atom": 0.34, "mean_states_per_eV_per_atom_in_ranges_from_the_fermi_level": {"−1.5 to 0 eV": 0.49, "−0.3 to 0 eV": 0.37, "0 to 0.3 eV": 0.34, "0 to 1.5 eV": 0.32}, "shares_at_the_fermi_level_percent": {"La 5d": 37, "Al 3p": 31, "Au 5d": 6, "Sn 5p": 5, "La 4f": 5, "Sn 5s": 1, "the rest": 14}, "states_at_the_fermi_level_per_eV_per_atom_of_its_element": {"La 5d": 0.62, "La 4f": 0.079, "Au 5d": 0.071, "Al 3p": 0.27, "Sn 5s": 0.03, "Sn 5p": 0.18}}, "ground_state": {"method": "r²SCAN", "program": "our DFT code", "energy_above_hull_meV_per_atom": 11, "magnetic_order": "none"}, "notes_on_the_results": {"notes": ["Within 1.5 eV of the Fermi level the density of states, per eV and atom and averaged over about 0.1 eV, is highest (0.64) at −1.05 eV. Within 1.5 eV of the Fermi level it is lowest (0.18) at +0.95 eV."]}, "run_times": {"this_property": ["Our DFT code, r²SCAN single point with density of states (10 atoms, 256 k-points, 1,350-point k-mesh for the density of states): 27 s on 16 vCPUs (AMD EPYC)."]}}